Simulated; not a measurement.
{"formula": "La4As3Te", "space_group": "Pmmm", "property": "orbital make-up of the electronic states", "method": {"name": "r²SCAN+rVV10, with Löwdin's projections of the states", "program": "our DFT code", "known_error": "In our tests on 61 crystals, our DFT code and VASP agreed within 0.05 eV on a centre and 1 point on a share nine times in ten, but another choice of orbitals often changes a share by 10 to 60% of itself, and typically moves a centre by 0.1 eV, or by 0.3 for an early metal's d and 0.7 for a metal's p."}, "notes": ["Our DFT code projects the states on free atoms' orbitals, made orthogonal by Löwdin's method, and our own script averages over energy, so counts and shares are approximate.", "A shell's centre is the mean energy of the middle 80% of its filled states, over all its element's atoms, and its marks are the means around their 10% and 90% points. Its count includes its share of the bonds, so a formally empty shell has one too.", "Energies are from the Fermi level, and states are counted down to −12 eV, or −17 for La 5d, As 4s, As 4p, Te 5s and Te 5p. A shell may have gaps between its marks, so its centre is a mean and needn't be a level. Weight in a distant band can pull a mark far out, and the centre too.", "Densities of states are of both spins, and are converged to about 5%, except beside narrow peaks and in dips. Those at the Fermi level are averaged over about 0.1 eV, so beside a steep edge they take in its tail.", "The rest of the states lies in shells that aren't named, such as most elements' outer s, or in no orbital, as between the atoms. Most metals' empty p shells aren't projected on, so their neighbours' counts and shares take in part of that weight.", "The d shell of La is wide enough to take in part of the neighbours' states, so its weight in the filled states and at the Fermi level can be too high.", "The f shell of La is empty in the free atom, so its count is mixed in from other states, and its weight in the filled states and at the Fermi level depends much on the projection.", "These states are calculated without spin–orbit coupling, which would split Te 5p."], "values": {"filled_shells": {"La 5d": {"electrons_per_atom": 2.0, "centre_eV": null, "lower_mark_eV": null, "upper_mark_eV": -1.0}, "La 4f": {"electrons_per_atom": 0.2, "centre_eV": -2.1, "lower_mark_eV": -5.0, "upper_mark_eV": -0.7}, "As 4s": {"electrons_per_atom": 1.5, "centre_eV": -10.32, "lower_mark_eV": -10.6, "upper_mark_eV": -10.0}, "As 4p": {"electrons_per_atom": 3.8, "centre_eV": -2.33, "lower_mark_eV": -3.2, "upper_mark_eV": -1.6}, "Te 5s": {"electrons_per_atom": 1.5, "centre_eV": -11.97, "lower_mark_eV": -12.2, "upper_mark_eV": -11.6}, "Te 5p": {"electrons_per_atom": 4.4, "centre_eV": -3.75, "lower_mark_eV": -4.4, "upper_mark_eV": -2.6}}, "states_at_the_fermi_level_per_eV_per_atom": 0.28, "mean_states_per_eV_per_atom_in_ranges_from_the_fermi_level": {"−1.5 to 0 eV": 0.15, "−0.3 to 0 eV": 0.23, "0 to 0.3 eV": 0.33, "0 to 1.5 eV": 0.68}, "shares_at_the_fermi_level_percent": {"La 5d": 75, "La 4f": 10, "As 4p": 9, "Te 5p": 2, "the rest": 3}, "states_at_the_fermi_level_per_eV_per_atom_of_its_element": {"La 5d": 0.42, "La 4f": 0.057, "As 4s": 0.001, "As 4p": 0.063, "Te 5s": 0.001, "Te 5p": 0.05}}, "structure": {"cell": {"a": 4.398, "b": 6.25, "c": 8.865}, "sites": [["La", "1a", 0, 0, 0], ["La", "1c", 0, 0, 0.5], ["La", "2t", 0.5, 0.5, 0.2317], ["As", "1e", 0, 0.5, 0], ["As", "2s", 0.5, 0, 0.2512], ["Te", "1g", 0, 0.5, 0.5]], "relaxed_in": "r²SCAN+rVV10", "starting_structure": "a calculated one from the Alexandria database"}, "ground_state": {"method": "r²SCAN+rVV10", "program": "our DFT code", "energy_above_hull_meV_per_atom": 19, "magnetic_order": "none"}, "notes_on_the_results": {"notes": ["Part of La 5d lies far down, among the s bands, which pull its lower mark down to −8.4 eV, and can pull its centre too, which comes out at −2.93 eV, so neither is given as a value.", "Within 1.5 eV of the Fermi level the density of states, per eV and atom and averaged over about 0.1 eV, is highest (1.36) at the upper end of that range. Within 1.5 eV of the Fermi level it is lowest (0.012) at −0.90 eV."]}, "run_times": {"this_property": ["Our DFT code, r²SCAN+rVV10 single point with density of states (8 atoms, 192 k-points, 1,320-point k-mesh for the density of states): 34 s on 16 vCPUs (AMD EPYC)."]}}